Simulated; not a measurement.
{"formula": "CaSn2F6", "space_group": "C2/c", "property": "electric field gradients and quadrupole couplings", "method": {"name": "r²SCAN", "program": "dft", "known_error": "In our tests on 74 crystals, 83 quadrupole couplings of various elements lay typically 10% from the measured ones, and within 25% four times in five, though small ones can be far off."}, "notes": ["The gradients are for atoms at rest. Vzz is the tensor's principal value of largest size. A coupling is the size of eQVzz/h, for the isotope's tabulated quadrupole moment Q (Stone, IAEA, INDC(NDS)-0833, 2021). A site's number counts its element's sites in the structure's order.", "Spin–orbit coupling is left out, which can move the gradients at and beside Sn. In our tests it moved some heavy elements' by next to nothing, and Bi's in Bi₂Se₃ by over half.", "The remaining notes are on the crystal's structure and ground state.", "The gap of a halide in r²SCAN is typically 25 to 35% too narrow, by our tests."], "caution": "Some of these results are doubtful; see the notes after them.", "structure": {"cell": {"a": 9.589, "b": 11.355, "c": 5.37, "beta": 103.34}, "sites": [["Ca", "4e", 0, 0.1215, 0.25], ["Sn", "8f", 0.1749, 0.3873, 0.1035], ["F", "8f", 0.1268, 0.3023, 0.4141], ["F", "8f", 0.14, 0.0409, 0.6177], ["F", "8f", 0.1357, 0.1971, -0.0191]], "relaxed_in": "r²SCAN", "starting_structure": "a calculated one from the Alexandria database"}, "values": {"sites": {"Ca": {"Vzz_1e21_V_per_m2": -1.38, "asymmetry": 0.76, "Vzz_axis": "along c", "isotope": "43Ca", "quadrupole_coupling_size_MHz": 1.36, "highest_NQR_line_MHz": 0.274}, "Sn": {"Vzz_1e21_V_per_m2": -19.0, "asymmetry": 0.27}, "F1": {"Vzz_1e21_V_per_m2": 8.12, "asymmetry": 0.35}, "F2": {"Vzz_1e21_V_per_m2": 5.7, "asymmetry": 0.58}, "F3": {"Vzz_1e21_V_per_m2": 5.82, "asymmetry": 0.81}}}, "ground_state": {"method": "r²SCAN", "program": "dft", "energy_above_hull_meV_per_atom": 47, "magnetic_order": "none"}, "notes_on_the_results": {"notes": ["Where the asymmetry is near 1, Vzz's sign and axis say little.", "The remaining notes are on the crystal's structure and ground state.", "The crystal's relaxation moved far from the starting structure.", "The crystal lies 47 meV per atom above another structure of this formula, a measured one (COD 1526708) in space group P-1."]}, "run_times": {"this_property": ["r²SCAN single point with electric field gradients (18 atoms, 144 k-points): 9 s on 16 vCPUs (AMD EPYC)."]}}